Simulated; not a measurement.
{"series": "H in the O vacancy → the vacancy + H on a nearby anion, in a cell of charge +1, at the vacancy that O137 leaves in a stack of orthorhombic HfO₂(100) on amorphous SiO₂, and in stacks of the same bonding, by the share of Zr among Hf and Zr", "what_changes": "the share of Zr among Hf and Zr", "about": "These values are gathered from the members' own records, and the series may have further members that aren't given here. A pair of members is compared in the methods that have both. The methods disagree on it if two put it in opposite orders, each by more than any stated margin, and it's otherwise too close to tell if one is within that margin. Signs are counted likewise. A percentage is null where the mean size is within the margin. Agreement between methods doesn't show that they're right.", "quantities": [{"quantity": "the barrier from the start, in eV", "methods_and_checks": ["Plane-wave PAW DFT, with waves that fade out about a cutoff of 510 eV and end at 561, the one k-point (¼, ¼, ¼) and 0.01 eV of Gaussian smearing. A learned potential proposed each route, and r²SCAN and HSE06 each relaxed its ends and its elastic band, unless a member's note says otherwise. The other hybrids are single points on HSE06's path, and the other functionals on r²SCAN's. Each member has its own lowest route, so the partner atoms can differ, as well as what the series changes. A route has a start and an end. Each is this route's own local minimum, with the reactants or the products side by side, and their lowest form can lie well under it. Against 10 measured activation energies of H₂'s reaction with dangling bonds and of the H's loss, with zero-point terms, HSE06 was 0.35 eV off on average (16% of their size). That missed our marks, but beat predicting no change between like cases. The others' mean misses were: HISS 0.36 eV (17%), r²SCAN 0.39 eV (18%). At the Si and Ge of a channel, its barriers counted from H₂ in the gas were on average 0.33 eV too low (21%), and its energies to free an H atom 0.48 eV too high (18%). Some of the measured barriers count from H₂ dissolved in the oxide, which could move that first error by 0.1 eV (6%) either way. Those are all in Si, SiGe, SiC or SiO₂, and no other material's, passivant's or step's energy was checked."], "members": [{"member": "0%: a vacancy of O, with orthorhombic HfO₂", "HSE06": 3.1, "HISS": 3.26, "r²SCAN": 3.2}, {"member": "50%: a vacancy of O, with orthorhombic Hf₀.₅Zr₀.₅O₂", "HSE06": 2.99, "HISS": 3.15, "r²SCAN": 3.06}], "agreement": {"margin": 0.05, "all methods": {"on_each_member's_sign": {"agree": 2, "disagree": 0}, "on_each_pair's_order": {"agree": 1, "disagree": 0}}, "HISS against HSE06": {"on_each_member's_sign": {"agree": 2, "disagree": 0}, "on_each_pair's_order": {"agree": 1, "disagree": 0}, "mean_difference": 0.16, "mean_absolute_difference_as_percent_of_the_mean_size": 5.3, "mean_absolute_difference_in_changes_between_members_as_percent_of_their_mean_size": 0.0}, "r²SCAN against HSE06": {"on_each_member's_sign": {"agree": 2, "disagree": 0}, "on_each_pair's_order": {"agree": 1, "disagree": 0}, "mean_difference": 0.085, "mean_absolute_difference_as_percent_of_the_mean_size": 2.8, "mean_absolute_difference_in_changes_between_members_as_percent_of_their_mean_size": 27.3}}}, {"quantity": "the reverse barrier, in eV", "methods_and_checks": ["Plane-wave PAW DFT, with waves that fade out about a cutoff of 510 eV and end at 561, the one k-point (¼, ¼, ¼) and 0.01 eV of Gaussian smearing. A learned potential proposed each route, and r²SCAN and HSE06 each relaxed its ends and its elastic band, unless a member's note says otherwise. The other hybrids are single points on HSE06's path, and the other functionals on r²SCAN's. Each member has its own lowest route, so the partner atoms can differ, as well as what the series changes. A route has a start and an end. Each is this route's own local minimum, with the reactants or the products side by side, and their lowest form can lie well under it. Against 10 measured activation energies of H₂'s reaction with dangling bonds and of the H's loss, with zero-point terms, HSE06 was 0.35 eV off on average (16% of their size). That missed our marks, but beat predicting no change between like cases. The others' mean misses were: HISS 0.36 eV (17%), r²SCAN 0.39 eV (18%). At the Si and Ge of a channel, its barriers counted from H₂ in the gas were on average 0.33 eV too low (21%), and its energies to free an H atom 0.48 eV too high (18%). Some of the measured barriers count from H₂ dissolved in the oxide, which could move that first error by 0.1 eV (6%) either way. Those are all in Si, SiGe, SiC or SiO₂, and no other material's, passivant's or step's energy was checked."], "members": [{"member": "0%: a vacancy of O, with orthorhombic HfO₂", "HSE06": 0.37, "HISS": 0.44, "r²SCAN": 0.36}, {"member": "50%: a vacancy of O, with orthorhombic Hf₀.₅Zr₀.₅O₂", "HSE06": 0.41, "HISS": 0.47, "r²SCAN": 0.41}], "agreement": {"margin": 0.05, "all methods": {"on_each_member's_sign": {"agree": 2, "disagree": 0}, "on_each_pair's_order": {"agree": 0, "disagree": 0, "too_close_to_tell": 1}}, "HISS against HSE06": {"on_each_member's_sign": {"agree": 2, "disagree": 0}, "on_each_pair's_order": {"agree": 0, "disagree": 0, "too_close_to_tell": 1}, "mean_difference": 0.065, "mean_absolute_difference_as_percent_of_the_mean_size": 16.7, "mean_absolute_difference_in_changes_between_members_as_percent_of_their_mean_size": null}, "r²SCAN against HSE06": {"on_each_member's_sign": {"agree": 2, "disagree": 0}, "on_each_pair's_order": {"agree": 0, "disagree": 0, "too_close_to_tell": 1}, "mean_difference": -0.005, "mean_absolute_difference_as_percent_of_the_mean_size": 1.3, "mean_absolute_difference_in_changes_between_members_as_percent_of_their_mean_size": null}}}, {"quantity": "the reaction energy, in eV", "methods_and_checks": ["Plane-wave PAW DFT, with waves that fade out about a cutoff of 510 eV and end at 561, the one k-point (¼, ¼, ¼) and 0.01 eV of Gaussian smearing. A learned potential proposed each route, and r²SCAN and HSE06 each relaxed its ends and its elastic band, unless a member's note says otherwise. The other hybrids are single points on HSE06's path, and the other functionals on r²SCAN's. Each member has its own lowest route, so the partner atoms can differ, as well as what the series changes. A route has a start and an end. Each is this route's own local minimum, with the reactants or the products side by side, and their lowest form can lie well under it. Against 10 measured activation energies of H₂'s reaction with dangling bonds and of the H's loss, with zero-point terms, HSE06 was 0.35 eV off on average (16% of their size). That missed our marks, but beat predicting no change between like cases. The others' mean misses were: HISS 0.36 eV (17%), r²SCAN 0.39 eV (18%). At the Si and Ge of a channel, its barriers counted from H₂ in the gas were on average 0.33 eV too low (21%), and its energies to free an H atom 0.48 eV too high (18%). Some of the measured barriers count from H₂ dissolved in the oxide, which could move that first error by 0.1 eV (6%) either way. Those are all in Si, SiGe, SiC or SiO₂, and no other material's, passivant's or step's energy was checked."], "members": [{"member": "0%: a vacancy of O, with orthorhombic HfO₂", "HSE06": 2.73, "HISS": 2.82, "r²SCAN": 2.84}, {"member": "50%: a vacancy of O, with orthorhombic Hf₀.₅Zr₀.₅O₂", "HSE06": 2.58, "HISS": 2.68, "r²SCAN": 2.65}], "agreement": {"margin": 0.05, "all methods": {"on_each_member's_sign": {"agree": 2, "disagree": 0}, "on_each_pair's_order": {"agree": 1, "disagree": 0}}, "HISS against HSE06": {"on_each_member's_sign": {"agree": 2, "disagree": 0}, "on_each_pair's_order": {"agree": 1, "disagree": 0}, "mean_difference": 0.095, "mean_absolute_difference_as_percent_of_the_mean_size": 3.6, "mean_absolute_difference_in_changes_between_members_as_percent_of_their_mean_size": 6.7}, "r²SCAN against HSE06": {"on_each_member's_sign": {"agree": 2, "disagree": 0}, "on_each_pair's_order": {"agree": 1, "disagree": 0}, "mean_difference": 0.09, "mean_absolute_difference_as_percent_of_the_mean_size": 3.4, "mean_absolute_difference_in_changes_between_members_as_percent_of_their_mean_size": 26.7}}}]}